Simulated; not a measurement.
{"formula": "MnCo3Ge2", "space_group": "P-3m1", "property": "magnetocrystalline anisotropy and orbital moments", "method": {"name": "r²SCAN with spin–orbit coupling, in the projected form, by second variation, summed by tetrahedra", "program": "dft", "known_error": "On 20 ferromagnetic metals in our tests, given their measured structures and orders, it had the measured easy direction for 16 and the anisotropy constant within a factor of two for 10, but another order can reverse its sign. r²SCAN has no unique form for spins that can tilt. On 60 random magnets with small cells, in the DFT code but with smearing, older PAW data and coarser k-meshes, the spin–orbit part in its multicollinear form, which we trust less, differed from the projected form's by a median of 21%, and had the other sign for 6. In the projected form, second variation came within 10% of self-consistent runs for 56 of the 58 of those that had both."}, "notes": ["The anisotropy is for 0 K, and includes the dipolar energy. We haven't tested the orbital moments against measurements.", "An element's sites are numbered as they come in the structure.", "The remaining notes are on the crystal's structure and ground state.", "r²SCAN puts the magnetic metals Cr, Fe and Co too low in energy beside many of their compounds, so one that has been made can seem unstable, most of all where that element is among its competing phases.", "r²SCAN can give a metal moments that are too large, or that the real one lacks, and can choose the wrong order."], "values": {"anisotropy_constant_MJ_per_m3": -0.23, "anisotropy_energy_meV_per_magnetic_atom": -0.026, "easy_plane_at_right_angles_to": "c", "direction_is_clear_of_the_k_point_error": true, "field_that_turns_it_out_of_the_plane_T": 0.57, "spin_magnetisation_T": 1.02, "orbital_moments_μB": {"spins along c": {"Mn": 0.016, "Co1": 0.03, "Co2": 0.021, "Co3": 0.03}, "spins along a": {"Mn": 0.015, "Co1": 0.033, "Co2": 0.026, "Co3": 0.03}}}, "structure": {"cell": {"a": 4.023, "c": 10.052}, "sites": [["Mn", "2d", "1/3", "2/3", 0.1664], ["Co", "2c", 0, 0, 0.2531], ["Co", "2d", "1/3", "2/3", 0.4207], ["Co", "2d", "1/3", "2/3", 0.9203], ["Ge", "1a", 0, 0, 0], ["Ge", "1b", 0, 0, 0.5], ["Ge", "2d", "1/3", "2/3", 0.6815]], "relaxed_in": "r²SCAN", "starting_structure": "a calculated one from the Alexandria database"}, "ground_state": {"method": "r²SCAN", "program": "dft", "energy_above_hull_meV_per_atom": 52, "magnetic_order": "ferromagnetic"}, "notes_on_the_results": {"notes": ["Spin–orbit coupling is added to the collinear state by second variation. In r²SCAN the spin moments within atomic spheres are Mn 3.33, Co1 1.12, Co2 0.88, Co3 1.18, Ge1 −0.03 μB. The magnetic atoms are taken to be those of Mn, Co1, Co2 and Co3.", "The spins lie in the plane at right angles to c. Along c they cost 0.0257 meV per magnetic atom more, so K = −0.233 MJ/m³, to within about 0.018 from the k-points and how they are summed.", "In meV per magnetic atom, the energy along a less that along c is made of −0.0149 from spin–orbit coupling in second variation with smearing, −0.0015 from removing the smearing and −0.0093 from the dipolar fields between the atoms (without a sample's shape). Half the change in each element's spin–orbit energy is Mn −0.0011, Co −0.0114, Ge −0.0022. That splits what two elements cause together equally between them, and would add up to the first part if second order were exact.", "Orbital moments are means over a site's atoms, projected on orthogonalised (Löwdin) atomic orbitals, in second variation, and positive where parallel to the atom's spin.", "As a magnet it has no easy axis, and so no magnetic hardness.", "The dipolar part is summed over the spin density of the run without spin–orbit coupling. It leaves out each atom's field on itself, taking an atom to be all the points that lie nearest to it.", "In its projected form, r²SCAN sees the spin density only along the direction that is being tested, so a tilt of the spins away from that direction has no exchange field.", "The finest k-mesh has 1,944 points. The directions' energies are summed on it by tetrahedra, which have no smearing but converge more slowly with the k-mesh. The density, the spin and orbital moments and the elements' shares have a Gaussian smearing of 0.1 eV. The PAW data and the cutoff, of 561 eV, are the defaults of the DFT code."]}, "run_times": {"this_property": ["r²SCAN single point (12 atoms, 243 k-points, spin-polarised): 29 s on 4 vCPUs (Intel Xeon).", "NumPy and SciPy, dipolar sum over the spin density: 8 s on 4 vCPUs (Intel Xeon).", "r²SCAN single point with force-theorem magnetic anisotropy, continued from the converged state (12 atoms, 243 k-points, 1,944-point k-mesh for the non-self-consistent bands, spin-polarised): 4.8 min on 4 vCPUs (Intel Xeon).", "Together these used 22 vCPU-minutes."]}}